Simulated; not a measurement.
{"formula": "Li2CaMg10", "space_group": "Fmmm", "property": "relaxed structure and formation energy", "method": {"name": "r²SCAN", "program": "dft", "known_error": "On alloys and other crystals with few anions or none in our tests, it missed measured formation enthalpies by 0.05 eV per atom and volumes by 1.5% on average. Its competing phases and elements may have used any of our builds. Put on one zero, their energies agreed within 0.13 meV per atom in nine of ten, but about one magnetic run in fifty ended in another state."}, "notes": ["A learned potential took the relaxation's first steps, and DFT finished it. No distortion of lower symmetry was looked for, except any that an order of spins or orbitals brings, so the crystal may be unstable against one.", "The hull is built from a list of measured and predicted phases of these elements, in the same method. Most of those were relaxed by a learned potential and then loosely by DFT, which in a few left the potential's cell as it was.", "The states at the Fermi level are averaged over about 0.1 eV.", "A label such as Mg1 counts that element's sites, in the structure's order.", "The formation energy is relative to bcc Li, fcc Ca and hcp Mg.", "Our list of phases has no other structure of this formula, so none was compared."], "values": {"formation_energy_eV_per_atom": -0.029, "energy_above_hull_meV_per_atom": 27, "cohesive_energy_eV_per_atom": 1.75, "band_gap_eV": 0.0, "states_at_fermi_level_per_eV_per_atom": 0.58, "unenhanced_sommerfeld_coefficient_mJ_per_K2_per_mol_of_atoms": 1.38, "density_g_per_cm3": 1.61, "volume_Å3_per_atom": 23.6, "magnetic_order": "none", "dimensions_of_bonding": 3, "is_polar": false, "nearest_neighbours_Å": {"Li–Li": 2.89, "Mg–Mg": 2.89, "Li–Mg": 2.94, "Ca–Mg": 3.64}, "neighbours": {"Li": "2 Li at 2.89 Å and 8 Mg (4 at 2.94 and 4 at 3.10 Å)", "Ca": "16 Mg (4 at 3.64, 8 at 3.65 and 4 at 3.89 Å)", "Mg1": "10 Mg (2 at 2.89, 4 at 3.01 and 4 at 3.18 Å) and 2 Ca at 3.89 Å [icosahedron]", "Mg2": "2 Li at 2.94 Å, 8 Mg at 3.01 to 3.32 Å and 2 Ca at 3.65 Å [distorted icosahedron]", "Mg3": "11 Mg at 3.04 to 3.61 Å, 2 Li at 3.10 Å and 1 Ca at 3.64 Å"}, "shortest_distances_of_other_pairs_Å": {"Li–Ca": 3.96}, "lowest_mixture_of_other_formulas": [{"formula": "LiMg2", "space_group": "I4/mmm", "share_of_atoms": 0.462, "formation_energy_eV_per_atom": -0.056, "structure_is_from": "the Materials Project"}, {"formula": "Mg", "share_of_atoms": 0.308}, {"formula": "CaMg2", "space_group": "P6_3/mmc", "share_of_atoms": 0.231, "formation_energy_eV_per_atom": -0.131, "structure_is_from": "the Materials Project"}], "energy_above_that_mixture_meV_per_atom": 27}, "structure": {"cell": {"a": 5.77, "b": 14.436, "c": 14.736}, "sites": [["Li", "8d", 0.25, 0, 0.25], ["Ca", "4a", 0, 0, 0], ["Mg", "8e", 0.25, 0.25, 0], ["Mg", "16m", 0, 0.1056, 0.3892], ["Mg", "16m", 0, 0.175, 0.1778]], "relaxed_in": "r²SCAN", "before_relaxation": {"source": "a calculated one from the Alexandria database", "space_group": "Fmmm", "cell": {"a": 5.722, "b": 14.634, "c": 14.73}, "sites": [["Li", "8d", 0.25, 0, 0.25], ["Ca", "4a", 0, 0, 0], ["Mg", "8e", 0.25, 0.25, 0], ["Mg", "16m", 0, 0.105, 0.3892], ["Mg", "16m", 0, 0.1735, 0.179]]}}, "notes_on_the_results": {"notes": ["The relaxed crystal is itself among the listed phases, one from Alexandria.", "No moments survive from a start with parallel spins."]}, "run_times": {"relaxation_and_ground_state": ["The learned potential PET-MAD, first guess at the structure, which DFT may not use (13 atoms): 16 s on 4 vCPUs (AMD EPYC).", "r²SCAN single point, 3 runs (13 atoms): from 14 s (108 k-points, light settings) to 30 s (32 k-points, spin-polarised) on 4 vCPUs (Intel Xeon), summing to 73 s.", "r²SCAN relaxation, 2 runs (13 atoms): 10 s (160 k-points, 6 steps) and 15 s (320 k-points, 4 steps) on 16 vCPUs (Intel Xeon).", "r²SCAN single point with band energies (13 atoms, 160 k-points, bands at 136 k-points): 14 s on 16 vCPUs (Intel Xeon).", "Together these used 16 vCPU-minutes."]}}